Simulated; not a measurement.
{"formula": "La3Co7Pt2", "space_group": "R-3m", "property": "Bader charges", "method": {"name": "r²SCAN, with Bader's analysis of the density", "program": "our DFT code", "known_error": "In our tests on over 100 crystals, our DFT code's and VASP's mean charges of an element differed by 0.01 e in the median, and by about 0.3 e at most, in perchlorates, where our DFT code's match a calculation with all the electrons."}, "notes": ["Sites are numbered by element in the order of the structure's list, and are given only where an element's atoms differ by 0.05 e or more.", "A Bader charge is not an oxidation state: in a salt it's usually smaller, and in an alloy it also counts how the atoms share the space.", "Our own script averages the atoms' charges, and gives any maximum of the density on a bond between two like atoms of a non-metal or metalloid to those atoms.", "Electrons between the atoms, as in an electride, count as an atom's unless the density has a maximum there.", "The values leave out spin–orbit coupling.", "The remaining notes are on the crystal's structure and ground state.", "r²SCAN puts the magnetic metals Cr, Fe and Co too low in energy beside many of their compounds, so one that has been made can seem unstable, most of all where that element is among its competing phases.", "A non-collinear magnetic order, of which none was calculated, may be lower.", "r²SCAN can give a metal moments that are too large, or that the real one lacks, and can choose the wrong order."], "caution": "The crystal's structure or ground state is in some doubt; see the notes after the results.", "structure": {"cell": {"a": 5.11, "c": 26.766}, "sites": [["La", "3a", 0, 0, 0], ["La", "6c", 0, 0, 0.1389], ["Co", "3b", 0, 0, 0.5], ["Co", "18h", 0.1691, 0.8309, 0.2517], ["Pt", "6c", 0, 0, 0.3319]], "relaxed_in": "r²SCAN", "starting_structure": "a guess, made by putting other elements into a known structure and scaling its cell"}, "values": {"mean_charges_e": {"La": 1.25, "Co": -0.27, "Pt": -0.92}, "charges_of_unlike_sites_e": {"La1": 1.52, "La2": 1.12, "Co1": -0.44, "Co2": -0.25}, "mean_basin_volumes_Å3": {"La": 20.1, "Co": 14.8, "Pt": 19.1}}, "ground_state": {"method": "r²SCAN", "program": "our DFT code", "energy_above_hull_meV_per_atom": 275, "magnetic_order": "ferrimagnetic", "kind_of_order_is_decided_in_this_method": false}, "notes_on_the_results": {"notes": ["The remaining notes are on the crystal's structure and ground state.", "The magnetic order is undecided, since most of the net moment is that of Co spins, alone or in chains or layers, on which the other spins' couplings largely cancel, and no order was obtained that differs only in that these alternate."]}, "run_times": {"this_property": ["Our DFT code, r²SCAN single point with Bader charges (12 atoms, 500 k-points, spin-polarised): 64 s on 16 vCPUs (AMD EPYC)."]}}